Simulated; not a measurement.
{"formula": "Ba3Th2ZrAs6", "space_group": "C2/m", "property": "electric field gradients and quadrupole couplings", "method": {"name": "r²SCAN+rVV10", "program": "dft", "known_error": "In our tests on 74 crystals, 83 quadrupole couplings of various elements lay typically 10% from the measured ones, and within 25% four times in five, though small ones can be far off."}, "notes": ["The gradients are for atoms at rest. Vzz is the tensor's principal value of largest size. A coupling is the size of eQVzz/h, for the isotope's tabulated quadrupole moment Q (Stone, IAEA, INDC(NDS)-0833, 2021). A site's number counts its element's sites in the structure's order.", "Spin–orbit coupling is left out, which can move the gradients at and beside Th. In our tests it moved some heavy elements' by next to nothing, and Bi's in Bi₂Se₃ by over half.", "We haven't compared a gradient at Th with measurement, so the known error doesn't cover it.", "The remaining notes are on the crystal's structure and ground state.", "With spin–orbit coupling a gap in r²SCAN+rVV10 is usually too narrow, so it needn't be nearer the real one than the gap without."], "caution": "The crystal's structure or ground state is in some doubt; see the notes after the results.", "structure": {"cell": {"a": 7.461, "b": 12.925, "c": 7.872, "beta": 108.46}, "sites": [["Ba", "2a", 0, 0, 0], ["Ba", "4g", 0, 0.3316, 0], ["Th", "4h", 0, 0.1664, 0.5], ["Zr", "2d", 0, 0.5, 0.5], ["As", "4i", 0.2518, 0, 0.7096], ["As", "8j", 0.2286, 0.3408, 0.7083]], "relaxed_in": "r²SCAN+rVV10", "starting_structure": "a calculated one from the Alexandria database"}, "values": {"sites": {"Ba1": {"Vzz_1e21_V_per_m2": -7.01, "asymmetry": 0.73, "isotope": "137Ba", "quadrupole_coupling_size_MHz": 40.0, "highest_NQR_line_MHz": 21.7}, "Ba2": {"Vzz_1e21_V_per_m2": -6.58, "asymmetry": 0.26, "isotope": "137Ba", "quadrupole_coupling_size_MHz": 37.6, "highest_NQR_line_MHz": 19.0}, "Th": {"Vzz_1e21_V_per_m2": 5.69, "asymmetry": 0.02, "isotope": "229Th", "quadrupole_coupling_size_MHz": 428, "highest_NQR_line_MHz": 128}, "Zr": {"Vzz_1e21_V_per_m2": 0.185, "asymmetry": 0.21, "isotope": "91Zr", "quadrupole_coupling_size_MHz": 0.789, "highest_NQR_line_MHz": 0.235}, "As1": {"Vzz_1e21_V_per_m2": 4.24, "asymmetry": 0.13, "Vzz_axis": "towards a neighbouring Zr", "isotope": "75As", "quadrupole_coupling_size_MHz": 31.9, "highest_NQR_line_MHz": 16.0}, "As2": {"Vzz_1e21_V_per_m2": 4.14, "asymmetry": 0.17, "Vzz_axis": "towards a neighbouring Zr", "isotope": "75As", "quadrupole_coupling_size_MHz": 31.1, "highest_NQR_line_MHz": 15.6}}}, "ground_state": {"method": "r²SCAN+rVV10", "program": "dft", "energy_above_hull_meV_per_atom": 21, "magnetic_order": "none"}, "notes_on_the_results": {"notes": ["By Löwdin's projections, As1's p orbital along the axis of Vzz holds 1.31 electrons, and the two across it 1.32 each on average; As2's p orbital along the axis of Vzz holds 1.31 electrons, and the two across it 1.32 each on average. These counts move charge from anions to cations, so they compare only between sites with like neighbours, and to about 0.03 electron. In our tests an imbalance of under 0.2 electron followed the gradient poorly.", "The remaining notes are on the crystal's structure and ground state.", "In r²SCAN+rVV10, a gap as narrow as this crystal's is often half the real one, or less."]}, "run_times": {"this_property": ["r²SCAN+rVV10 single point with electric field gradients (12 atoms, 108 k-points): 24 s on 16 vCPUs (Intel Xeon).", "r²SCAN+rVV10 single point (12 atoms, 108 k-points): 25 s on 16 vCPUs (Intel Xeon).", "Together these used 13 vCPU-minutes."]}}